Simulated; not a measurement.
{"formula": "Fe2AlB2", "space_group": "Cmmm", "property": "surface energy and work function", "of": {"face": "(0 0 1)", "termination": "half a plane of AlB2, with 2 Fe at 1.43 Å beneath it as cut"}, "method": {"name": "r²SCAN on a slab", "program": "dft", "known_error": "In our r²SCAN tests on four faces of Fe and Ni, work functions were 0.25 to 1.0 eV too low, and Fe's mean surface energy matched measurement; other magnets' are untested."}, "notes": ["The slab was started in the crystal's magnetic order, and no other was tried at the face.", "The surface stress is rough: in our test on one face of a metal, it went from 0.8 to 1.9 N/m with the mesh and the thickness.", "The moments are sizes, for each element's outermost atoms, however deep those lie. Each is within a sphere whose radius is about 0.4 of its atom's shortest bond, so a change in that bond at the face changes the value by that alone.", "The cut leaves half of one plane on each side, and a face that ends in a whole plane can have very different values.", "The cut breaks 38.0 Fe–B (2.13 to 2.15 Å), 25.3 Fe–Al (2.59 Å), 12.7 Al–Al (2.86 to 2.89 Å), 12.7 Fe–Fe (2.86 Å) and 6.3 B–B (1.74 Å) bonds per nm², for the two new faces together.", "The slab is bare and stoichiometric. A learned potential (PET-OMat) chose its cut and starting positions, from which r²SCAN relaxed it. A reconstruction may have been missed, and no other thickness was tried.", "The remaining notes are on the crystal's structure and ground state.", "r²SCAN can give a metal moments that are too large, or that the real one lacks, and can choose the wrong order."], "values": {"surface_energy_J_per_m2": 3.21, "work_function_eV": 4.73, "tensile_surface_stress_averaged_over_directions_N_per_m": 2.4, "outer_atoms_move_out_from_slab_middle_A": {"Al": -0.17, "B": -0.17}, "moment_within_spheres_of_topmost_atoms_μB": {"Fe": 1.77}, "their_moment_within_spheres_in_the_crystal_μB": {"Fe": 1.56}}, "structure": {"cell": {"a": 2.89, "b": 10.94, "c": 2.864}, "sites": [["Fe", "4i", 0, 0.1472, 0], ["Al", "2c", 0.5, 0, 0.5], ["B", "4j", 0, 0.2943, 0.5]], "relaxed_in": "r²SCAN", "starting_structure": "a measured one from the Crystallography Open Database", "slab": {"atoms": 40, "thickness_A": 11.5, "surface_cell": {"a": 5.66, "b": 5.78, "gamma": 104.8}}}, "ground_state": {"method": "r²SCAN", "program": "dft", "energy_above_hull_meV_per_atom": 0, "magnetic_order": "ferromagnetic"}, "notes_on_the_results": {"notes": ["Another cut of this face gives 3.22 J/m², as the mean of its two sides.", "Another cut of this face gives 3.03 J/m²."]}, "run_times": {"this_property": ["The learned potential PET-OMat, first guess at the structure, which DFT may not use (5 atoms): 12 s on 4 vCPUs (Intel Xeon).", "The learned potential PET-OMat, screening and relaxations of candidate slabs, 3 runs (at most 96 atoms): from 39 s (1 face) to 2.8 min (13 faces) on 16 vCPUs (AMD EPYC), summing to 4.5 min.", "r²SCAN relaxation in a fixed cell, 6 runs (spin-polarised, cell with vacuum): from 46 s (10 atoms, 169 k-points, 5 steps) to 8.8 min (30 atoms, 63 k-points, 6 steps) on 16 vCPUs (AMD EPYC), summing to 25 min.", "r²SCAN single point, 11 runs (spin-polarised): from 16 s (5 atoms, 4,370 k-points) to 3.9 min (20 atoms, 190 k-points, cell with vacuum) on 16 vCPUs, summing to 12 min.", "Together these used 11 vCPU-hours.", "These runs were for 6 cuts of its faces together."]}}